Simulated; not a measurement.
{"formula": "Ta3N5", "space_group": "Cmcm", "property": "self-trapping of a carrier as a small polaron", "of": {"carrier": "hole"}, "method": {"name": "r²SCAN supercell at one k-point, searched from several distortions in PBEsol, with the carrier's self-interaction avoided by taking its energy from an orbital of the distorted, neutral cell and its forces from a run with a twentieth of it", "program": "VASP 6.6.1, with our DFT code for the permittivities", "known_error": "In 34 cases in oxides and halides, of which only three were free holes, it agreed with measurement on whether a carrier traps itself."}, "notes": ["The supercell has 80 atoms, and its images lie 10.3 Å apart. In that cell, at one mean-value k-point, away from Γ, VASP relaxed three starting distortions with PBEsol, in which none bound the hole, and then the likeliest of them with r²SCAN. In r²SCAN, at that k-point, the undistorted cell's highest filled orbital is 89% on N and 11% on Ta, counting only what lies within spheres about the atoms.", "A starting distortion around a single atom was calculated for N, and for no other element.", "Only a few of the crystal's bonds and sites were distorted, so a trap elsewhere isn't ruled out.", "The values leave out spin–orbit coupling.", "The remaining notes are on the crystal's structure and ground state.", "The gap in r²SCAN is typically 20 to 30% too narrow, by our tests."], "values": {"trapping_energy_eV": 0.0}, "structure": {"cell": {"a": 3.873, "b": 10.26, "c": 10.296}, "sites": [["Ta", "4c", 0, 0.1968, 0.25], ["Ta", "8f", 0, 0.1334, 0.56], ["N", "4c", 0, 0.7631, 0.25], ["N", "8f", 0, 0.047, 0.1188], ["N", "8f", 0, 0.3079, 0.0741]], "relaxed_in": "r²SCAN", "starting_structure": "a measured one from the Crystallography Open Database"}, "ground_state": {"method": "r²SCAN", "program": "our DFT code", "energy_above_hull_meV_per_atom": 0, "magnetic_order": "none"}, "notes_on_the_results": {"notes": ["No self-trapped hole was found. From the likeliest starting structure it spread too far to count as localised in both functionals, even when the forces that it exerts on the atoms were artificially increased. So the trapping energy is given as 0. A large polaron, wider than the cell, isn't ruled out."]}, "run_times": {"this_property": ["Our DFT code, r²SCAN single point (16 atoms, 48 k-points): 7 s on 4 vCPUs (AMD EPYC).", "Our DFT code, r²SCAN DFPT Γ-point phonons, permittivity and Born charges with their ground state (16 atoms, 80 k-points, further k-points of its own for the field's response): 58 s on 16 vCPUs (Intel Xeon).", "pydefect, finite-size charge corrections, 3 runs: 3 to 4 s each on 4 vCPUs (AMD EPYC), summing to 10 s."]}}